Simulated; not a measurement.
{"title": "the first reaction of H• near the Si–Si back bond of (*GeF)(*Si)₂SiF, on Si₀.₅Ge₀.₅(100)-(2×1), with one F on each dimer atom, at site 6", "sort": "an etchant's first reaction at a bond", "process": "chemical etching, by neutral molecules or atoms in a vacuum, with no ions, light or solvent", "equation": "the surface + H(g) → H (on its neighbour Si47), with the surface's Ge38–Si47 parted", "notation": "A star marks an atom that is bound to the rest of the solid, a dot a dangling bond, and (g) one molecule or atom in the gas.", "surface": "Si₀.₅Ge₀.₅(100)-(2×1), with one F on each dimer atom. It was made from the H-ended face, with F in place of each H.", "molecules": ["H, hydrogen atom"], "method": {"slab": "The slab was cut from the bulk crystal, with 7 atomic layers and an H-capped back. The lowest 2 layers and their H are held. For this record DFT relaxed all but the 32 held atoms of the slab's 80 (Ge₂₈Si₂₈H₁₆F₈), in a periodic cell of 11.07 by 11.07 Å at 90° (1.22 nm²) that is 25 Å high. The cell's sides and the held atoms' places were set beforehand, with our DFT code, another plane-wave PAW code.", "dft": "Plane-wave PAW DFT in VASP 6.6.1, with a cutoff of 500 eV, a 2×2 mesh of k-points shifted from Γ by 0.5 and 0.5 of a step, Gaussian smearing of 0.01 eV and a dipole correction. Each gas is one molecule in a box, at the same cutoff. The PAW datasets are VASP's F_GW_new, Ge_GW, Ge_d, H_GW and Si, whose projectors are applied in real space on slabs. Of an element's two, the one with the d shell as valence is for its atoms in the bonds that the search named, those that leave, those bound to N, O or F before the step, and a gas's. Structures were converged on r²SCAN+rVV10's own forces, to 0.03 eV/Å unless a doubt says otherwise, by our optimiser, in which a learned potential only chooses the next point. Each energy is then a single point from a fresh start, with its total moment held at a whole number. Where a closed shell on a slab had orbitals that polarise easily, or a narrow gap, a start with opposed moments was tried too, and a triplet if that won, if the gap was narrow or, in r²SCAN+rVV10, if one atom had filled and empty levels close together. A molecule with a small gap was tried at other total moments. Other methods began from r²SCAN+rVV10's moments, and on a slab kept an open shell's total. The lowest state is given, and that search can miss a lower one. The values in HSE06-D3(BJ), rev-vdW-DF2 and RPBE are such single points on r²SCAN+rVV10's structures, and not those methods' own minima or saddles. RPBE has no dispersion term, so can put a state that dispersion binds, as it does a large adsorbed molecule, far too high. Short launches in RPBE start each run, seed its spins, and print the charges of r²SCAN+rVV10's orbitals, which they then hold still. Their energies and forces, of which VASP can warn, aren't used. HSE06's exact exchange is on VASP's coarser grid (PRECFOCK = Fast), which by an estimate puts about 1% of such cases off by 0.02 to 0.05 eV, or over 10% of a small value.", "search": "Paths were searched with the potential PET-MAD (PET-MAD-S 1.6, learned from r²SCAN without spin), with D3(BJ) added. From 3 choices of reacting atoms it relaxed 80 poses with the bonds half made, tried to climb from 6 of them to saddles, and drove the bonds from 10 other starts, and found 10 paths, repeats included. The choices were of these sorts: at the reacting atom; at its neighbour. One of the lowest paths was then tried in DFT. A lower path, or another reaction altogether, may exist. Any barrier between the gas and the path's start wasn't searched for in DFT. Beside those counts, a second search from 25 new starts, with another learned potential, offered DFT no further path. Paths that begin after some other reaction were refused.", "clusters": "A value “on a cluster” is the slab's in HSE06-D3(BJ), plus the named method's less HSE06-D3(BJ)'s on H19Ge6Si4, which is cut from each structure around the reacting atoms, with H on its 18 cut bonds. A gas is its own cluster. Those runs are PySCF's, all-electron and scalar-relativistic (X2C), with density fitting and no counterpoise correction. The functionals are in x2c-TZVPPall with added diffuse functions, and the VV10 and rVV10 terms are evaluated on densities that were converged without them. Whatever the cluster leaves out, such as most of a molecule's binding by dispersion, stays the hybrid's. As a test of the cut, the change from r²SCAN+rVV10 to HSE06-D3(BJ) in the reaction energy differs by 0.05 eV between cluster and slab, or 4% of that value. In six steps of deposition, ωB97M-V's values on a cluster lay a mean 0.07 eV (6%) from its values on the whole slab in our DFT code, mostly binding more, and 0.19 eV (25%) for one adsorption.", "zero_point_terms": "They are harmonic, from the vibrations of 6 atoms at and around the reacting bonds, with all the others held. DFT's are from central differences of 0.03 Å, which soften the turning of an X–H, so that a free H₂'s or HF's reads up to about 200i cm⁻¹. "}, "known_errors": ["For five abstractions of H from silanes and germane by H or Br atoms in the gas, whose measured activation energies are 0.03 to 0.22 eV, r²SCAN+rVV10 and HSE06-D3(BJ) gave no barrier, and CCSD(T) on r²SCAN+rVV10's paths was 67% too low, so all missed our mark. The highest step of one atom's removal didn't predict the measured activation energies of eight whole etches of Si and SiO₂, and missed our mark. Three of those, all by halogens or their atoms, had a stage for which no path to a stable product was found, and the other five were off by 0.8 eV on average (about 80%). These checks, and any counts of repeated searches, are from calculations in our DFT code, another code. The quickest 26 of 28 steps that were searched afresh in both codes had the same sort of outcome, though in one a search found only a part of the path. Their r²SCAN+rVV10 barriers and other energies differed by a mean 0.018 eV (under 2%), and by at most 0.05 eV but for two reaction energies (0.13 and 0.28 eV), whose searches probably found different products. The other 2 weren't compared.", "In a random 44 steps with a whole barrier, a harder search from another seed moved that by a mean 0.04 eV (3%), and lowered no highest saddle by over 0.05 eV, but in two it found only a barrier 0.3 or 0.5 eV (5 or 48%) higher. Of eight with a partial or stray path, it lowered one by 1.05 eV (75% of those barriers' mean). Of 11 with no barrier, it gave a saddle in one. ", "Energies are electronic ones, extrapolated to no smearing, with no zero-point, thermal or entropy terms and no spin–orbit coupling. They hold for this slab and coverage, and the slab's size wasn't varied for this case.", "Only this bond was searched, so the etchant may react more easily at another. "], "doubts": ["Semilocal DFT spreads an unpaired electron too widely, which usually lowers a radical's barriers, and can remove them.", "The alloy is one random arrangement, with each layer half Ge and every dimer Si–Ge, whereas Ge gathers at a real face.", "Some of these results are doubtful; see the notes after them."], "reacting_bonds": {"mechanism_searched": "A search for the cleavage of just this bond found no path from the whole etchant and surface. So this one asked only for the radical's binding to either of its atoms, and the equation tells what followed.", "how_the_search_began": "at its neighbour", "bonds_to_form": ["Si47–H81"]}, "outcome": "No barrier was found along this path. DFT followed it downhill to the reacted state. It starts 0.05 eV below the reactants apart, with the gas's nearest atom 2.7 Å from one of the surface's.", "values": [{"quantity": "barrier from the path's start to its end", "definition": "No saddle was found, in r²SCAN+rVV10. The other methods didn't test that.", "eV": {"r²SCAN+rVV10": 0.0}}, {"quantity": "reaction energy", "definition": "The energy of the path's end less that of the reactants apart. It's negative where the step releases energy. The product is the minimum in which this path ends, and may not be the lowest.", "eV": {"r²SCAN+rVV10": -1.25, "HSE06-D3(BJ)": -1.1, "rev-vdW-DF2": -1.4, "RPBE": -1.15, "ωB97M-V on a cluster": -1.18}, "agreement": "The slab's 3 methods with dispersion agree on the sign, and span 0.30 eV, or 24% of r²SCAN+rVV10's value. RPBE, without dispersion, has the same sign as r²SCAN+rVV10.", "zero_point_term_to_add_eV": {"r²SCAN+rVV10": 0.18}}], "states": {"about": "All of these are r²SCAN+rVV10's, unless a key names another method. An atom's number is its place in the cell, and a bonded neighbour is any atom within about 1.3 times the sum of the covalent radii, which at a saddle can be a mere contact. Energies count from the surface before the step, with any arriving gas far away. Stiff vibrations are the harmonic ones above 1300 cm⁻¹, of the atoms around the reacting bonds alone. An atom's moment is that within its Voronoi cell. A slab's gap and edges are those of the whole thin slab at its k-points, surface states and underside included, so they aren't the material's own. Those points omit Γ, so they can overstate even the slab's gap, and serve only to compare states. The dipole is the whole cell's, and is positive where its positive end is on top. Bader's charges are left out where their basins were doubtful, and on a slab with covalent bonds between like atoms, where their signs can mislead. Hirshfeld's are on another scale, and are usually several times smaller. ", "in_order": [{"state": "the surface before the step", "is": "a minimum", "bonded_neighbours_Å": {"Si47": "Si55 2.35, Ge38 2.40, Ge50 2.40, Ge39 2.40"}, "hirshfeld_charges_e": {"Si47": 0.0}, "gap_eV": {"r²SCAN+rVV10": 1.41, "HSE06-D3(BJ)": 1.82}, "band_edges_from_the_vacuum_eV": {"r²SCAN+rVV10": {"highest_filled": -7.05, "lowest_empty": -5.64}, "HSE06-D3(BJ)": {"highest_filled": -7.38, "lowest_empty": -5.55}}, "dipole_e_Å": -1.4}, {"state": "the arriving gas", "is": "an atom of H", "bonded_neighbours_Å": {"H81": "none"}, "hirshfeld_charges_e": {"H81": 0.0}, "moments_muB": {"molecule": 1.0, "H81": 1.0}}, {"state": "the path's start", "is": "no minimum, but the point from which DFT's free relaxation began, as the potential's search placed it", "energy_eV": -0.05, "lengths_Å": {"Si47–H81": 4.15}}, {"state": "the path's end", "is": "a minimum", "energy_eV": -1.25, "lengths_Å": {"Si47–H81": 1.51}, "stiff_vibrations_per_cm": [2048], "bonded_neighbours_Å": {"Si47": "H81 1.51, Si55 2.36, Ge50 2.41, Ge39 2.44", "H81": "Si47 1.51"}, "hirshfeld_charges_e": {"Si47": 0.04, "H81": -0.06}, "moments_muB": {"cell": 1.0, "Ge38": 0.45}, "gap_eV": {"r²SCAN+rVV10": 0.5, "HSE06-D3(BJ)": 0.81}, "dipole_e_Å": -1.45, "other_bonds_since_the_reactants": "Ge38–Si47 parted"}]}, "structures": {"about": "Positions in Å of the reacting groups and the atoms that hold them, with the vacuum along +z. The minima and saddles are r²SCAN+rVV10's. The slab is periodic in its plane, so two bonded atoms may be printed a cell apart.", "the path's start": "Ge38 11.06 8.33 12.42; Ge39 8.34 11.06 12.64; Si47 9.77 9.64 13.96; Ge50 8.80 7.76 15.10; Si55 11.57 10.62 15.10; H81 8.97 10.44 17.96", "the path's end": "Ge38 11.03 8.33 12.42; Ge39 8.36 11.04 12.64; Si47 9.45 9.96 14.54; Ge50 8.79 7.72 15.15; Si55 11.62 10.65 15.17; H81 8.68 10.68 15.63"}, "notes_on_the_results": {"doubts": ["By the path's end, Ge38–Si47 parted too. The search didn't ask for that, and the energies include it."]}, "run_times": ["search for the step's paths with the learned potential PET-MAD and D3(BJ), 2 runs (81 atoms): 338 to 2,379 s each on 16 vCPUs (AMD EPYC).", "starts for a second search with the learned potential PET-MAD and D3(BJ), 2 runs (81 atoms): 131 to 332 s each on 8 vCPUs (AMD EPYC).", "searches for saddles and their ends with a learned potential, and not DFT, 2 runs (81 atoms): 31 to 107 s each on one shared H100.", "search for the lowest product with the learned potential PET-MAD and D3(BJ) (81 atoms): 231 s on 16 vCPUs (AMD EPYC).", "single points of a molecule or a capped cluster in HSE06-D3(BJ), ωB97M-V, r²SCAN+rVV10, in a triple-zeta basis, in PySCF, 2 runs (28 to 29 atoms): 322 to 1,234 s each on 16 vCPUs (AMD EPYC).", "single points of a molecule or a capped cluster in HSE06-D3(BJ), ωB97M-V, r²SCAN+rVV10, in a triple-zeta basis, in PySCF (1 atoms): 7 s on 8 vCPUs (Intel Xeon).", "search for open lines to the bond with the learned potential PET-MAD and D3(BJ) (81 atoms): 330 s on 16 vCPUs (AMD EPYC)."]}